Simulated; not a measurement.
{"formula": "MgFeGaO4", "space_group": "Imma", "property": "phonon spectrum", "method": {"name": "harmonic phonons by finite displacements in r²SCAN+U", "program": "The DFT code for the forces and phonopy 4.13 for the interpolation, with our own scripts for the force constants and sums", "known_error": "In our tests of r²SCAN on magnetic insulators, mostly with a U, the highest optical frequency at Γ, without any longitudinal shift, was typically 1% from the measured one and at worst 35% (17 crystals), and the entropy, which lacks the spins' part, up to 22% too low (4)."}, "notes": ["The force constants are from frozen waves at 5 distinct wavevectors, on a superlattice that is at least 11 Å across.", "The LO–TO splitting is from Born charges and ε∞ found by perturbation theory with PBEsol+U, on the crystal as relaxed in PBEsol+U, with a U of 3.5 eV on Fe, so the longitudinal modes and the highest frequency are less sure than the rest.", "The sums over the modes are given whether or not the crystal survives to each temperature, and leave out anharmonicity, thermal expansion and the spins' part.", "An instability between the calculated wavevectors could be missed, as could a weak one to a uniform strain.", "The Debye temperature is that of a Debye spectrum with the same mean frequency, and can lie far from the usual one, which rests on the sound waves.", "The dispersion's lines are in the reciprocal axes of the conventional cell, and run from Γ up to the wave that doubles the primitive cell. A point with * is interpolated, which is least sure for the lowest branches, and can make a real mode imaginary. At ζ = 0 the longitudinal modes have their shift for that direction.", "Wavevectors q are in the reciprocal axes of the conventional cell.", "The remaining notes are on the crystal's structure and ground state.", "In our tests on oxides, the gap in r²SCAN with a U missed measured ones by 0.5 eV on average, and was about as often too wide as too narrow.", "r²SCAN+U can choose the wrong magnetic order, or give one to a crystal that really has none."], "values": {"has_imaginary_modes": false, "highest_frequency_cm-1": 700, "optical_frequencies_at_gamma_cm-1": [132, 135, 135, 215, 216, 218, 222, 227, 287, 288, 292, 308, 314, 322, 348, 351, 355, 359, 366, 373, 382, 386, 394, 401, 416, 419, 498, 506, 515, 516, 522, 558, 569, 575, 596, 597, 598, 645, 679], "frequencies_at_zone_boundary_cm-1": {"q = (1/2, 0, 1/2)": [98, 99, 132, 152, 154, 182, 183, 214, 231, 241, 281, 287, 307, 322, 323, 326, 329, 341, 341, 352, 356, 362, 379, 386, 398, 402, 408, 411, 484, 506, 510, 514, 515, 547, 562, 572, 584, 584, 625, 633, 668, 687], "q = (0, 1/2, 1/2)": [99, 99, 129, 145, 148, 182, 186, 219, 235, 238, 257, 293, 307, 307, 322, 332, 334, 341, 342, 352, 356, 364, 366, 383, 391, 404, 426, 434, 486, 501, 501, 507, 516, 547, 555, 568, 584, 586, 618, 636, 662, 700], "q = (0, 0, 1)": [122, 122, 151, 160, 181, 188, 203, 222, 222, 226, 270, 279, 297, 301, 305, 326, 330, 341, 352, 353, 361, 362, 382, 390, 399, 405, 425, 454, 461, 479, 535, 541, 545, 548, 556, 571, 576, 578, 609, 613, 665, 685], "q = (1/2, 1/2, 0)": [123, 123, 155, 155, 184, 184, 211, 211, 229, 229, 272, 272, 300, 300, 324, 324, 332, 332, 351, 351, 357, 357, 392, 392, 399, 399, 446, 446, 468, 468, 540, 540, 546, 546, 562, 562, 578, 578, 611, 611, 676, 676]}, "dispersion_cm-1": {"(ζ, 0, 0)": {"ζ = 0": [0, 0, 0, 132, 135, 135, 215, 216, 218, 223, 227, 287, 288, 292, 308, 314, 322, 348, 355, 359, 366, 373, 382, 386, 394, 401, 416, 419, 498, 506, 512, 515, 516, 522, 569, 575, 596, 597, 598, 645, 658, 679], "ζ = 1/2*": [91, 129, 146, 146, 152, 183, 192, 208, 223, 239, 274, 278, 304, 312, 331, 334, 344, 344, 350, 352, 361, 366, 371, 377, 385, 391, 411, 418, 496, 505, 509, 513, 521, 546, 568, 571, 583, 585, 614, 645, 662, 681], "ζ = 1": [122, 122, 151, 160, 181, 188, 203, 222, 222, 226, 270, 279, 297, 301, 305, 326, 330, 341, 352, 353, 361, 362, 382, 390, 399, 405, 425, 454, 461, 479, 535, 541, 545, 548, 556, 571, 576, 578, 609, 613, 665, 685]}, "(0, ζ, 0)": {"ζ = 0": [0, 0, 0, 132, 135, 135, 215, 216, 218, 222, 227, 287, 288, 292, 308, 314, 322, 348, 351, 355, 359, 373, 381, 386, 394, 401, 415, 419, 498, 498, 506, 515, 516, 522, 558, 569, 596, 597, 598, 645, 675, 679], "ζ = 1/2*": [86, 129, 140, 148, 153, 183, 185, 197, 227, 238, 261, 281, 309, 324, 331, 333, 337, 341, 346, 346, 349, 356, 372, 379, 386, 407, 435, 443, 485, 488, 501, 516, 518, 542, 551, 570, 586, 588, 612, 651, 652, 695], "ζ = 1": [122, 122, 151, 160, 181, 188, 203, 222, 222, 226, 270, 279, 297, 301, 305, 326, 330, 341, 352, 353, 361, 362, 382, 390, 399, 405, 425, 454, 461, 479, 535, 541, 545, 548, 556, 571, 576, 578, 609, 613, 665, 685]}, "(0, 0, ζ)": {"ζ = 0": [0, 0, 0, 132, 135, 135, 215, 216, 218, 222, 228, 287, 288, 292, 308, 314, 322, 348, 351, 355, 366, 373, 382, 386, 393, 401, 414, 416, 498, 506, 509, 515, 516, 524, 558, 575, 596, 597, 598, 644, 664, 679], "ζ = 1/2*": [82, 86, 136, 139, 144, 152, 200, 209, 222, 235, 250, 265, 281, 306, 323, 327, 331, 346, 360, 365, 374, 375, 381, 382, 390, 397, 407, 414, 488, 505, 511, 525, 527, 528, 555, 573, 591, 591, 605, 645, 652, 686], "ζ = 1": [122, 122, 151, 160, 181, 188, 203, 222, 222, 226, 270, 279, 297, 301, 305, 326, 330, 341, 352, 353, 361, 362, 382, 390, 399, 405, 425, 454, 461, 479, 535, 541, 545, 548, 556, 571, 576, 578, 609, 613, 665, 685]}}, "density_of_states": {"bin_width_cm-1": 40, "percent_of_modes": [0, 1, 3, 8, 6, 6, 4, 6, 16, 12, 4, 2, 7, 7, 8, 4, 4, 2]}, "mean_frequency_cm-1": 381, "mean_frequency_by_element_cm-1": {"Mg": 347, "Fe": 257, "Ga": 230, "O": 457}, "debye_temperature_of_the_mean_frequency_K": 730, "widest_gap_cm-1": 0, "zero_point_energy_meV_per_atom": 70.8, "vibrational_free_energy_meV_per_atom": {"50 K": 71, "100 K": 70, "200 K": 64, "298 K": 51, "600 K": -25, "1000 K": -180}, "vibrational_entropy_J_per_K_mol_atoms": {"50 K": 0.5, "100 K": 2.7, "200 K": 9.5, "298 K": 16.1, "600 K": 30.9, "1000 K": 43.0}, "isochoric_heat_capacity_J_per_K_mol_atoms": {"50 K": 1.4, "100 K": 5.8, "200 K": 14.1, "298 K": 18.6, "600 K": 23.1, "1000 K": 24.2}, "isochoric_specific_heat_at_298_K_J_per_g_K": 0.61, "mean_on_site_force_constant_N_per_m": {"Mg": 195, "Fe": 267, "Ga": 269, "O": 214}, "rms_displacement_along_one_axis_at_298_K_Å": {"Mg": 0.069, "Fe": 0.065, "Ga": 0.063, "O": 0.069}, "rms_displacement_along_one_axis_at_0_K_Å": {"Mg": 0.048, "Fe": 0.038, "Ga": 0.036, "O": 0.052}, "rms_displacement_by_axis_at_298_K_Å": {"Mg": {"a": 0.071, "b": 0.069, "c": 0.069}, "Fe": {"a": 0.062, "b": 0.068, "c": 0.066}, "Ga": {"a": 0.067, "b": 0.059, "c": 0.063}, "O": {"a": 0.07, "b": 0.069, "c": 0.069}}}, "structure": {"cell": {"a": 5.948, "b": 5.929, "c": 8.426}, "sites": [["Mg", "4e", 0, 0.25, 0.6259], ["Fe", "4c", 0.25, 0.25, 0.25], ["Ga", "4a", 0, 0, 0], ["O", "8h", 0, 0.0182, 0.2367], ["O", "8i", 0.226, 0.25, 0.0084]], "relaxed_in": "r²SCAN+U (U = 2.5 eV on Fe)", "starting_structure": "a calculated one, made by putting other elements into a structure from the Materials Project or the Crystallography Open Database and relaxing it with the learned potential PET-OMat"}, "ground_state": {"method": "r²SCAN+U", "program": "dft", "energy_above_hull_meV_per_atom": 38, "magnetic_order": "antiferromagnetic"}, "notes_on_the_results": {"notes": ["The optical frequencies at Γ are without the shift of the longitudinal modes, which takes none above the highest.", "The zone's boundary is listed only where a wave doubles the cell. The softest mode there has 53% of its kinetic energy on Ga, 24% on O and 19% on Fe, and moves the atoms mostly along b.", "The spectrum has no gap wider than 6 cm⁻¹.", "The forces are those of its calculated antiferromagnetic order at 0 K."]}, "run_times": {"this_property": ["r²SCAN+U single point, 65 runs (spin-polarised): from 14 s (28 atoms, 108 k-points) to 67 s (56 atoms, 54 k-points) on 16 vCPUs (AMD EPYC), summing to 45 min.", "PBEsol+U single point (28 atoms, 36 k-points, spin-polarised): 16 s on 4 vCPUs (AMD EPYC).", "PBEsol+U single point (28 atoms, 150 k-points, spin-polarised): 10 s on 16 vCPUs (AMD EPYC).", "PBEsol+U relaxation (28 atoms, 36 k-points, spin-polarised, 5 steps): 9 s on 16 vCPUs (AMD EPYC).", "PBEsol+U single point with band energies, 2 runs (28 atoms, 150 k-points, spin-polarised): 11 s (bands at 8 k-points) and 29 s (bands at 73 k-points) on 16 vCPUs (AMD EPYC).", "PBEsol+U DFPT permittivity and Born charges with their ground state (28 atoms, 72 k-points, further k-points of its own for the field's response, spin-polarised): 73 s on 16 vCPUs (AMD EPYC).", "phonopy, phonon spectrum and thermal properties from given force constants (14 atoms): 6 s on 4 vCPUs (AMD EPYC).", "phonopy, phonon density of states from given force constants (14 atoms): 4 s on 4 vCPUs (AMD EPYC).", "phonopy, phonon dispersion from given force constants (14 atoms): 2 s on 4 vCPUs (AMD EPYC).", "Together these used 13 vCPU-hours."]}}